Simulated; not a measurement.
{"formula": "Y5Nb2O12", "space_group": "C2/m", "property": "surface energy and band edges", "of": {"face": "(1 1 -2)", "termination": "O, with NbO4 at 0.43 Å, O at 0.86 Å and 2 Y at 1.12 Å beneath it as cut"}, "method": {"name": "r²SCAN on a slab", "program": "dft", "known_error": "Magnets with a gap are untested, and on ten faces of other crystals ionisation energies were on average 0.8 eV too low in r²SCAN and 0.4 eV off in HSE06, and up to 1.7 and 1.1 too low."}, "notes": ["The slab was started in the crystal's magnetic order, and no other was tried at the face.", "The cut breaks 12.3 Y–O (2.25 to 2.46 Å) and 2.5 Nb–O (2.09 Å) bonds per nm², for the two new faces together.", "The slab's atoms weren't shaken in DFT, so any distortion that orders the orbitals at the face may have been missed. In our tests with a U on six faces whose ions have a choice of orbitals, shaking lowered two surface energies, by 12 and 23%.", "The slab is bare and stoichiometric. A learned potential (PET-OMat) chose its cut and starting positions, from which r²SCAN relaxed it, with its middle held. A reconstruction may have been missed.", "The remaining notes are on the crystal's structure and ground state.", "r²SCAN can choose the wrong magnetic order, or give one to a crystal that really has none."], "caution": "The crystal's structure or ground state is in some doubt; see the notes after the results.", "values": {"surface_energy_J_per_m2": 0.9, "ionisation_energy_eV": 3.73, "electron_affinity_eV": 2.83, "gap_at_face_eV": 0.9, "tensile_surface_stress_averaged_over_directions_N_per_m": 1.7, "outer_atoms_move_out_from_slab_middle_A": {"O": -0.13}}, "structure": {"cell": {"a": 12.322, "b": 5.88, "c": 7.391, "beta": 107.58}, "sites": [["Y", "2a", 0, 0, 0], ["Y", "4i", 0.3021, 0, 0.1372], ["Y", "4i", 0.3095, 0, 0.6753], ["Nb", "4h", 0, 0.2369, 0.5], ["O", "4i", 0.0007, 0, 0.3043], ["O", "4i", 0.4993, 0, 0.6903], ["O", "8j", 0.1541, 0.2509, 0.074], ["O", "8j", 0.1652, 0.2652, 0.5846]], "relaxed_in": "r²SCAN", "starting_structure": "a calculated one from the Alexandria database", "slab": {"atoms": 228, "thickness_A": 18.8, "surface_cell": {"a": 11.95, "b": 13.65, "gamma": 91.2}}}, "ground_state": {"method": "r²SCAN", "program": "dft", "energy_above_hull_meV_per_atom": 17, "magnetic_order": "antiferromagnetic"}, "notes_on_the_results": {"notes": ["HSE06 wasn't run on this slab, and so gives no band edges, but it gives the crystal a gap of 1.73 eV.", "The remaining notes are on the crystal's structure and ground state.", "Where a spin is spread over several atoms, as here, the gap in r²SCAN was typically about half of HSE06's in our tests."]}, "run_times": {"this_property": ["The learned potential PET-OMat, first guess at the structure, which DFT may not use (38 atoms): 12 s on 4 vCPUs (AMD EPYC).", "The learned potential PET-OMat, screening and relaxations of candidate slabs, 5 runs: from 78 s (at most 96 atoms, 1 face) to 7.2 min (at most 200 atoms, 7 faces) on 16 vCPUs, summing to 17 min.", "r²SCAN relaxation in a fixed cell, 7 runs (spin-polarised, cell with vacuum): from 2.5 min (76 atoms, 6 k-points, 7 steps) to 13 min (228 atoms, 4 k-points, 10 steps) on 16 vCPUs, summing to 48 min.", "r²SCAN relaxation in a fixed cell, 2 runs (76 atoms, spin-polarised, cell with vacuum): 6 s (12 k-points, 7 steps) and 7 s (30 k-points, 2 steps) on one H100 GPU.", "r²SCAN single point, 16 runs: from 19 s (76 atoms, 4 k-points, cell with vacuum) to 10 min (76 atoms, 56 k-points, spin-polarised, cell with vacuum) on 16 vCPUs, summing to 53 min.", "r²SCAN single point (38 atoms, 99 k-points): 42 s on 4 vCPUs (AMD EPYC 9R45).", "r²SCAN single point (114 atoms, 48 k-points, spin-polarised, cell with vacuum): 20 min on 32 vCPUs (AMD EPYC).", "r²SCAN single point with band energies, 4 runs (spin-polarised): from 14 s (38 atoms, 18 k-points, bands at 1 k-point) to 14 min (228 atoms, 9 k-points, bands at 14 k-points, cell with vacuum) on 16 vCPUs (AMD EPYC), summing to 22 min.", "HSE06 single point with band energies (38 atoms, 18 k-points, bands at 7 k-points, spin-polarised): 70 s on 32 vCPUs (AMD EPYC).", "HSE06 single point, 2 runs (76 atoms, cell with vacuum): 32 min (4 k-points) and 1.7 h (9 k-points, spin-polarised) on 32 vCPUs (AMD EPYC).", "Together these used 119 vCPU-hours and 13 s of an H100.", "These runs were for 4 cuts of its faces together."]}}